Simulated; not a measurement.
{"formula": "Mn3GeO6", "space_group": "R3", "property": "magnetic ground state among collinear orders", "method": {"name": "r²SCAN+U (U = 1.7 eV on Mn)", "program": "dft", "known_error": "On oxides and halides with a U in our tests, it told rightly whether a magnet has a net moment or is an antiferromagnet in 158 of 184, missed measured ordered moments by 0.3 μB on average, and gave an order to 10 of 11 that really have none. Its competing phases and elements may have used one too. Put on one zero, their energies agreed within 0.13 meV per atom in nine of ten, but about one magnetic run in fifty ended in another state."}, "notes": ["The moments are spins alone, and a site's is that within a sphere whose radius is about 0.4 of its atom's shortest bond.", "A label such as Mn1 counts that element's sites, in the structure's order.", "In our tests on oxides, the gap in r²SCAN with a U missed measured ones by 0.5 eV on average, and was about as often too wide as too narrow."], "caution": "Some of these results are doubtful; see the notes after them.", "structure": {"cell": {"a": 5.023, "c": 14.259}, "sites": [["Mn", "3a", 0, 0, 0], ["Mn", "3a", 0, 0, 0.2052], ["Mn", "3a", 0, 0, 0.4805], ["Ge", "3a", 0, 0, 0.6836], ["O", "9b", 0.0159, 0.6316, 0.2657], ["O", "9b", 0.0429, 0.3437, 0.7487]], "relaxed_in": "r²SCAN+U (U = 1.7 eV on Mn)", "starting_structure": "a calculated one from the Alexandria database"}, "values": {"magnetic_order": "ferrimagnetic", "kind_of_order_is_decided_in_this_method": true, "net_moment_μB_per_formula_unit": 3.0, "magnetisation_T": 0.34, "site_moments_μB": {"Mn1": 2.75, "Mn2": -4.12, "Mn3": 4.1}, "list_of_orders": [{"order": "the ground state's order (spins opposed in all of the Mn1–Mn2 pairs at 2.94 Å, all of the Mn2–Mn3 pairs at 3.04 Å, all of the Mn1–Mn2 pairs at 3.42 Å and none of the Mn1–Mn3 pairs at 3.94 Å)", "energy_meV_per_magnetic_atom": -27}, {"order": "spins opposed in none of the Mn1–Mn2 pairs at 2.94 Å, all of the Mn2–Mn3 pairs at 3.04 Å, all of the Mn1–Mn2 pairs at 3.42 Å and none of the Mn1–Mn3 pairs at 3.94 Å", "energy_meV_per_magnetic_atom": -19.6}, {"order": "spins opposed in none of the Mn1–Mn2 pairs at 2.94 Å, 2/3 of the Mn2–Mn3 pairs at 3.04 Å, 1/3 of the Mn1–Mn2 pairs at 3.42 Å and 1/3 of the Mn1–Mn3 pairs at 3.94 Å", "energy_meV_per_magnetic_atom": -5.8}, {"order": "spins opposed in all of the Mn1–Mn2 pairs at 2.94 Å, all of the Mn2–Mn3 pairs at 3.04 Å, none of the Mn1–Mn2 pairs at 3.42 Å and all of the Mn1–Mn3 pairs at 3.94 Å", "energy_meV_per_magnetic_atom": -1.6}, {"order": "parallel spins", "energy_meV_per_magnetic_atom": 0}]}, "ground_state": {"method": "r²SCAN+U", "program": "dft", "energy_above_hull_meV_per_atom": 25}, "notes_on_the_results": {"notes": ["By their coarse meshes of k-points, the list's energies can be several meV off.", "Spins are opposed in all of the Mn1–Mn2 pairs at 2.93 Å and in all of the Mn2–Mn3 pairs at 3.02 Å. The pairs that O bridges at over 140° are Mn–O–Mn at 3.93 Å (141°), all parallel.", "This is the lowest state found from 16 collinear starts. The list's distances and energies, per Mn, are from rougher runs with fewer k-points, on the structure relaxed from parallel spins. With the two compared states relaxed and with the full k-points, this state lies 30 meV per Mn below parallel spins. The list leaves out further states, from −5.7 up."]}}